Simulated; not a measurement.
{"series": "Sr on B's site in different crystals", "what_changes": "the host, in order of its band gap", "about": "These values are gathered from the members' own records, and the series may have further members that aren't given here. A pair of members is compared in the methods that have both. The methods disagree on it if two put it in opposite orders, each by more than any stated margin, and it's otherwise too close to tell if one is within that margin. Signs are counted likewise. A percentage is null where the mean size is within the margin. Agreement between methods doesn't show that they're right.", "quantities": [{"quantity": "the donor level, at which it stops being positive, in eV below the conduction-band bottom", "methods_and_checks": ["Each member is one guest atom in a supercell at one k-point, corrected for the cell's size, and usually by a larger cell in r²SCAN, which in narrow gaps has four. With VASP its structures were searched for in PBEsol and relaxed in r²SCAN, with rVV10 where that is named. The hybrids HSE06 and DD-RSH-CAM, in our DFT code, start mainly from those and from each other's, and r²SCAN's levels are set against HSE06's band edges, so the three aren't independent. Spin–orbit coupling is left out. Where an element has several sites, members may be on different ones. A value that isn't settled is left out, and the members' own records have further doubts. On 104 measured levels r²SCAN was 14% of the gap off on average, which passed our mark. It missed on 3d metals on a site and in Ge. On 105 measured levels HSE06 was 13% of the gap off on average, which passed our mark. It missed on 3d metals on a site, on interstitials and in Ge. On 98 measured levels DD-RSH-CAM was 16% of the gap off on average, which passed our mark. It missed on 3d metals on a site, on interstitials, in Ge, on single acceptors, on interstitial hydrogen and on 3d metals. The tests of the method as it's run here weren't blind: the calculation, and our rules for which values count, were refined after results on those cases had been seen, though nothing was fitted to them. In earlier blind tests against measurement, all three passed our mark on hydrogen and missed it on single donors, and r²SCAN passed it on 3d metals and missed it on single acceptors. A level in the gap is never negative, so the tally of signs says nothing here."], "members": [{"member": "BAs (F-43m)", "r²SCAN": 1.43, "HSE06": 1.46, "DD-RSH-CAM": 1.43}, {"member": "BP (F-43m)", "r²SCAN": 1.45, "HSE06": 1.49, "DD-RSH-CAM": 1.47}, {"member": "Al7BN8 (Cm)", "note": "None is counted, though there may be one, in r²SCAN.", "HSE06": 4.45, "DD-RSH-CAM": 4.68}, {"member": "BN (P6_3/mmc)", "r²SCAN+rVV10": 3.96, "HSE06": 4.12, "DD-RSH-CAM": 4.73}], "agreement": {"margin": 0.05, "all methods": {"on_each_member's_sign": {"agree": 4, "disagree": 0}, "on_each_pair's_order": {"agree": 4, "disagree": 0, "too_close_to_tell": 2}}, "DD-RSH-CAM against HSE06": {"on_each_member's_sign": {"agree": 4, "disagree": 0}, "on_each_pair's_order": {"agree": 4, "disagree": 0, "too_close_to_tell": 2}, "mean_difference": 0.197, "mean_absolute_difference_as_percent_of_the_mean_size": 7.7, "mean_absolute_difference_in_changes_between_members_as_percent_of_their_mean_size": 18.7}, "r²SCAN against HSE06": {"on_each_member's_sign": {"agree": 2, "disagree": 0}, "on_each_pair's_order": {"agree": 0, "disagree": 0, "too_close_to_tell": 1}, "mean_difference": -0.035, "mean_absolute_difference_as_percent_of_the_mean_size": 2.4, "mean_absolute_difference_in_changes_between_members_as_percent_of_their_mean_size": null}}}, {"quantity": "the acceptor level, at which it turns negative, in eV above the valence-band top", "methods_and_checks": ["Each member is one guest atom in a supercell at one k-point, corrected for the cell's size, and usually by a larger cell in r²SCAN, which in narrow gaps has four. With VASP its structures were searched for in PBEsol and relaxed in r²SCAN, with rVV10 where that is named. The hybrids HSE06 and DD-RSH-CAM, in our DFT code, start mainly from those and from each other's, and r²SCAN's levels are set against HSE06's band edges, so the three aren't independent. Spin–orbit coupling is left out. Where an element has several sites, members may be on different ones. A value that isn't settled is left out, and the members' own records have further doubts. On 104 measured levels r²SCAN was 14% of the gap off on average, which passed our mark. It missed on 3d metals on a site and in Ge. On 105 measured levels HSE06 was 13% of the gap off on average, which passed our mark. It missed on 3d metals on a site, on interstitials and in Ge. On 98 measured levels DD-RSH-CAM was 16% of the gap off on average, which passed our mark. It missed on 3d metals on a site, on interstitials, in Ge, on single acceptors, on interstitial hydrogen and on 3d metals. The tests of the method as it's run here weren't blind: the calculation, and our rules for which values count, were refined after results on those cases had been seen, though nothing was fitted to them. In earlier blind tests against measurement, all three passed our mark on hydrogen and missed it on single donors, and r²SCAN passed it on 3d metals and missed it on single acceptors. A level in the gap is never negative, so the tally of signs says nothing here."], "members": [{"member": "BAs (F-43m)", "r²SCAN": 1.0, "HSE06": 0.92, "DD-RSH-CAM": 0.91}, {"member": "BP (F-43m)", "r²SCAN": 1.18, "HSE06": 1.07, "DD-RSH-CAM": 1.07}, {"member": "Al7BN8 (Cm)", "note": "It rests on a trapped carrier's orbital in r²SCAN.", "r²SCAN": 1.08, "HSE06": 0.64, "DD-RSH-CAM": 1.26}, {"member": "BN (P6_3/mmc)", "r²SCAN+rVV10": 2.43, "HSE06": 2.18, "DD-RSH-CAM": 2.96}, {"member": "BN (F-43m)", "note": "It rests on a trapped carrier's orbital in r²SCAN.", "r²SCAN": 2.3, "HSE06": 1.96, "DD-RSH-CAM": 2.38}], "agreement": {"margin": 0.05, "all methods": {"on_each_member's_sign": {"agree": 5, "disagree": 0}, "on_each_pair's_order": {"agree": 8, "disagree": 2}}, "DD-RSH-CAM against HSE06": {"on_each_member's_sign": {"agree": 5, "disagree": 0}, "on_each_pair's_order": {"agree": 8, "disagree": 2}, "mean_difference": 0.362, "mean_absolute_difference_as_percent_of_the_mean_size": 27.0, "mean_absolute_difference_in_changes_between_members_as_percent_of_their_mean_size": 53.4}, "r²SCAN against HSE06": {"on_each_member's_sign": {"agree": 4, "disagree": 0}, "on_each_pair's_order": {"agree": 5, "disagree": 1}, "mean_difference": 0.242, "mean_absolute_difference_as_percent_of_the_mean_size": 21.1, "mean_absolute_difference_in_changes_between_members_as_percent_of_their_mean_size": 31.9}}}, {"quantity": "formation energy from the elements at 0 K, with the Fermi level in mid-gap, in eV", "methods_and_checks": ["The guest comes from its element at 0 K, and any atom that it replaces returns to its own, so no compound limits their chemical potentials. The Fermi level is in the middle of HSE06's gap, and each method has its own lowest charge there. The elements have r²SCAN's structures and magnetic orders in each method, but for weak moments and moves worth under 0.05 eV, and any change that r²SCAN found in a larger supercell is added in each. Unless it's noted otherwise, the r²SCAN and rev-vdW-DF2 values are VASP's, shifted by our DFT code's difference from it on single points in r²SCAN. The HSE06 value comes from the same code and supercells as its levels, with no dispersion forces. The rev-vdW-DF2 value comes from single points in VASP on r²SCAN's structures and spins, at each charge within 0.5 eV of the lowest in r²SCAN. HSE06's and rev-vdW-DF2's formation energies haven't been checked against measurements."], "members": [{"member": "BAs (F-43m)", "note": "The charge in mid-gap is 0 in r²SCAN, 0 in HSE06, −1 in rev-vdW-DF2.", "r²SCAN": 5.89, "HSE06": 6.06, "rev-vdW-DF2": 5.56}, {"member": "BP (F-43m)", "r²SCAN": 7.68, "HSE06": 7.79, "rev-vdW-DF2": 7.26}, {"member": "Al7BN8 (Cm)", "r²SCAN": 0.51, "HSE06": 0.49, "rev-vdW-DF2": 0.69}, {"member": "BN (P6_3/mmc)", "r²SCAN+rVV10": 5.96, "HSE06": 6.54, "rev-vdW-DF2": 5.69}, {"member": "BN (F-43m)", "r²SCAN": 14.56, "rev-vdW-DF2": 14.08}], "agreement": {"margin": 0.1, "all methods": {"on_each_member's_sign": {"agree": 5, "disagree": 0}, "on_each_pair's_order": {"agree": 9, "disagree": 0}}, "r²SCAN against rev-vdW-DF2": {"on_each_member's_sign": {"agree": 4, "disagree": 0}, "on_each_pair's_order": {"agree": 6, "disagree": 0}, "mean_difference": 0.263, "mean_absolute_difference_as_percent_of_the_mean_size": 5.1, "mean_absolute_difference_in_changes_between_members_as_percent_of_their_mean_size": 4.9}, "HSE06 against rev-vdW-DF2": {"on_each_member's_sign": {"agree": 4, "disagree": 0}, "on_each_pair's_order": {"agree": 6, "disagree": 0}, "mean_difference": 0.42, "mean_absolute_difference_as_percent_of_the_mean_size": 10.8, "mean_absolute_difference_in_changes_between_members_as_percent_of_their_mean_size": 16.0}}}]}